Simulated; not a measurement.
{"formula": "FrAlCr2O8", "space_group": "P-3m1", "property": "orbital make-up of the electronic states", "method": {"name": "r²SCAN+U (U = 1 eV on Cr), with Löwdin's projections of the states", "program": "our DFT code", "known_error": "In our tests on eleven compounds of Cr to Ni, VASP's U, which acts on other orbitals than our DFT code's, gave the d states 1 to 9 points more of the valence edge, in one made the lowest empty state another band's, and moved the d states' centre up by up to 0.4 eV and the anion's p down by up to 0.6 in the five where those were compared, while another choice of orbitals often changes a share by 10 to 60% of itself."}, "notes": ["Our DFT code projects the states on free atoms' orbitals, made orthogonal by Löwdin's method, and our own script averages over energy, so counts and shares are approximate.", "A shell's centre is the mean energy of the middle 80% of its filled states, over all its element's atoms, and its marks are the means around their 10% and 90% points. Its count includes its share of the bonds, so a formally empty shell has one too.", "What a shell has below the lowest energy that is counted, as in the 2s bands of N, O and F, is left out, so its count can be short.", "Energies are from the valence-band top, and states are counted down to −12 eV. A shell may have gaps between its marks, so its centre is a mean and needn't be a level. Weight in a distant band can pull a mark far out, and the centre too.", "The U lowers the filled states of the shell that it acts on and raises the empty ones, so these figures depend on its size.", "The shares of the highest filled and the lowest empty state are means over any states that are degenerate with them. Those within 0.3 eV can differ, since a flatter band nearby can outweigh that state.", "The rest of the states lies in shells that aren't named, such as most elements' outer s, or in no orbital, as between the atoms. Most metals' empty p shells aren't projected on, so their neighbours' counts and shares take in part of that weight.", "The values leave out spin–orbit coupling.", "The remaining notes are on the crystal's structure and ground state.", "Nearly all the compounds of Fr from which the hull is built are copies of like elements' compounds, so a missing competing phase is likelier than usual.", "In our tests on oxides, the gap in r²SCAN with a U missed measured ones by 0.5 eV on average, and was about as often too wide as too narrow."], "structure": {"cell": {"a": 5.348, "c": 8.278}, "sites": [["Fr", "1a", 0, 0, 0], ["Al", "1b", 0, 0, 0.5], ["Cr", "2d", "1/3", "2/3", 0.304], ["O", "2d", "1/3", "2/3", 0.1104], ["O", "6i", 0.1643, 0.8357, 0.366]], "relaxed_in": "r²SCAN+U (U = 1 eV on Cr)", "starting_structure": "a guess, made by putting other elements into another crystal's structure, with its cell estimated from like compounds, by learned potentials and a fit to DFT's volumes"}, "values": {"filled_shells": {"Al 3p": {"electrons_per_atom": 0.6, "centre_eV": -4.74, "lower_mark_eV": -5.3, "upper_mark_eV": -2.4}, "Cr 3d": {"electrons_per_atom": 3.9, "centre_eV": -3.95, "lower_mark_eV": -5.3, "upper_mark_eV": -2.8}, "O 2p": {"electrons_per_atom": 4.8, "centre_eV": -2.47, "lower_mark_eV": -5.0, "upper_mark_eV": -0.5}}, "shares_within_0.3_eV_of_the_valence_band_top_percent": {"O 2p": 99, "the rest": 1}, "shares_within_0.3_eV_of_the_conduction_band_bottom_percent": {"Cr 3d": 54, "O 2p": 38, "Al 3p": 1, "the rest": 7}, "shares_of_the_highest_filled_state_percent": {"O 2p": 100}, "shares_of_the_lowest_empty_state_percent": {"Cr 3d": 56, "O 2p": 37, "the rest": 7}}, "ground_state": {"method": "r²SCAN+U", "program": "our DFT code", "energy_above_hull_meV_per_atom": 0, "magnetic_order": "none"}, "run_times": {"this_property": ["Our DFT code, r²SCAN+U single point with density of states (12 atoms, 108 k-points, 1,008-point k-mesh for the density of states): 23 s on 16 vCPUs (Intel Xeon)."]}}